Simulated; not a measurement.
{"formula": "In2Sn3S7", "space_group": "P2_1/m", "property": "Seebeck coefficient against doping and temperature", "of": {"carriers": "electrons"}, "method": {"name": "Boltzmann equation at a constant relaxation time, on r²SCAN's bands with spin–orbit coupling", "program": "The DFT code and BoltzTraP2 26.3.1", "known_error": "In our tests on 18 doped crystals with gaps under 1 eV in r²SCAN, it missed 76 measured coefficients by 24 μV/K in the median, and nine in ten by under 100. Our checks add no k-points between the lines that a note describes, so a value can occasionally be off by several times what they show, above all where many bands cross near an edge, as in a supercell."}, "notes": ["Each mass is that of one parabolic band with as many electrons and the same conductivity or Seebeck coefficient. Those are of the electrons alone, and count the undoped crystal's own among them.", "The values without an axis are for grains of all orientations side by side. In so low a symmetry the axes are the conductivity's principal ones, which are found anew at each doping and temperature.", "While one sign of carrier conducts, the coefficient depends on how the relaxation time changes with energy, and not on its length. The second set of values has scattering in proportion to the density of states, which in doped crystals missed measurements by more, nearly always falling short, and sometimes had the wrong sign.", "The highest power factor is sought among the dopings of 10¹⁷ to 10²¹ per cm³ that give the coefficient the carriers' own sign, and leave the Fermi level within 0.5 eV of the gap.", "Doping only moves the Fermi level in the static crystal's bands, which is crude at 10²¹ per cm³. Phonon drag and polarons are left out, and whether the crystal can be so doped or so heated isn't calculated."], "caution": "Some of these results are doubtful; see the notes after them.", "structure": {"cell": {"a": 11.529, "b": 3.791, "c": 13.237, "beta": 105.67}, "sites": [["In", "2e", 0.0193, 0.25, 0.1247], ["In", "2e", 0.9717, 0.25, 0.6095], ["Sn", "2e", 0.302, 0.25, -0.0152], ["Sn", "2e", 0.3414, 0.25, 0.7202], ["Sn", "2e", 0.3894, 0.25, 0.389], ["S", "2e", 0.1053, 0.25, 0.8191], ["S", "2e", 0.1555, 0.25, 0.3275], ["S", "2e", 0.5892, 0.25, 0.734], ["S", "2e", 0.6037, 0.25, 0.1266], ["S", "2e", 0.6195, 0.25, 0.475], ["S", "2e", 0.8603, 0.25, 0.9394], ["S", "2e", 0.8833, 0.25, 0.4104]], "relaxed_in": "r²SCAN", "starting_structure": "a calculated one from the Materials Project"}, "values": {"net_doping_per_cm3": [1e+18, 1e+19, 1e+20, 1e+21], "seebeck_coefficient_microvolt_per_K": {"300 K": [-539, -342, -160, -43], "600 K": [-598, -436, -244, -78], "900 K": [-131, -398, -286, -102]}, "seebeck_coefficient_with_scattering_by_density_of_states_microvolt_per_K": {"300 K": [-478, -283, -103, -10], "600 K": [-523, -372, -180, -45], "900 K": [16, -308, -234, -73]}, "seebeck_coefficient_by_axis_microvolt_per_K": {"best conducting": {"300 K": [-525, -328, -144, -70], "600 K": [-621, -466, -274, -103], "900 K": [-92, -409, -313, -122]}, "second": {"300 K": [-553, -357, -177, -3], "600 K": [-592, -406, -212, -32], "900 K": [-164, -414, -250, -59]}, "third": {"300 K": [-544, -347, -160, -15], "600 K": [-554, -424, -230, -54], "900 K": [-196, -337, -270, -87]}}, "conductivity_over_relaxation_time_1e18_per_ohm_m_s": {"300 K": [0.042, 0.42, 3.9, 21], "600 K": [0.032, 0.3, 2.8, 18], "900 K": [0.14, 0.26, 2.2, 16]}, "conductivity_over_relaxation_time_by_axis_1e18_per_ohm_m_s": {"best conducting": {"300 K": [0.057, 0.56, 4.9, 36], "600 K": [0.043, 0.4, 3.9, 33], "900 K": [0.23, 0.41, 3.4, 29]}, "second": {"300 K": [0.047, 0.47, 4.6, 17], "600 K": [0.035, 0.34, 3.1, 14], "900 K": [0.11, 0.24, 2.0, 11]}, "third": {"300 K": [0.023, 0.23, 2.2, 9.6], "600 K": [0.017, 0.16, 1.5, 7.9], "900 K": [0.08, 0.14, 1.1, 6.7]}}, "undoped_seebeck_coefficient_microvolt_per_K": {"300 K": -245, "600 K": -111, "900 K": -59}, "undoped_seebeck_coefficient_with_scattering_by_density_of_states_microvolt_per_K": {"300 K": -155, "600 K": 35, "900 K": 83}, "undoped_seebeck_coefficient_by_axis_microvolt_per_K": {"best conducting": {"300 K": -187, "600 K": -55, "900 K": -14}, "second": {"300 K": -228, "600 K": -47, "900 K": -26}, "third": {"300 K": -358, "600 K": -327, "900 K": -236}}, "undoped_conductivity_over_relaxation_time_1e18_per_ohm_m_s": {"300 K": 4.9e-06, "600 K": 0.0094, "900 K": 0.13}, "undoped_conductivity_over_relaxation_time_by_axis_1e18_per_ohm_m_s": {"best conducting": {"300 K": 5.7e-06, "600 K": 0.014, "900 K": 0.22}, "second": {"300 K": 5.3e-06, "600 K": 0.0086, "900 K": 0.1}, "third": {"300 K": 3.8e-06, "600 K": 0.0061, "900 K": 0.075}}, "undoped_carriers_of_each_sign_per_cm3": {"300 K": 68000000000000.0, "600 K": 1.7e+17, "900 K": 3.2e+18}, "fermi_level_above_the_conduction_band_bottom_eV": {"300 K": [-0.1, -0.04, 0.04, 0.17], "600 K": [-0.26, -0.14, -0.02, 0.16], "900 K": [-0.35, -0.27, -0.09, 0.14]}, "conductivity_mass_in_electron_masses": {"300 K": [0.67, 0.67, 0.72, 1.4], "600 K": [0.94, 0.94, 1.0, 1.6], "900 K": [1.3, 1.3, 1.3, 1.8]}, "seebeck_mass_in_electron_masses": {"300 K": [1.4, 1.4, 1.4, 1.4], "600 K": [1.5, 1.5, 1.5, 1.4], "900 K": [1.4, 1.4, 1.4, 1.2]}, "highest_power_factor_over_relaxation_time_1e10_W_per_m_K2_s": {"300 K": 10, "600 K": 19, "900 K": 23}, "doping_at_that_power_factor_per_cm3": {"300 K": 1e+20, "600 K": 3e+20, "900 K": 4e+20}, "seebeck_coefficient_at_that_power_factor_microvolt_per_K": {"300 K": -150, "600 K": -172, "900 K": -183}, "gap_of_these_bands_eV": 0.69}, "ground_state": {"method": "r²SCAN", "program": "dft", "energy_above_hull_meV_per_atom": 41, "magnetic_order": "none"}, "notes_on_the_results": {"notes": ["The undoped crystal's own electrons and holes change the coefficient by 10 μV/K or more up to 10¹⁸ per cm³ at 600 K and up to 10¹⁹ at 900 K, and the second set's often at heavier doping and lower temperature too. Those values hang on the gap, and on giving electrons and holes the same relaxation time. r²SCAN usually makes a gap too narrow. HSE06 gives these bands a gap of 1.02 eV.", "The bands have a gap of 0.69 eV, against a gap of 0.69 eV without spin–orbit coupling.", "The sums count the calculated bands' states within 1.2 eV of the band edges, with BoltzTraP2's limit on the Fermi function's argument (fd._FD_XMAX) set to 60. For the second set, our script finds the mean squared velocity at each energy in bins of 0.005 meV, on up to eight randomly shifted k-meshes.", "BoltzTraP2 interpolated the bands from 2,240 k-points that symmetry leaves distinct, and misses further points near the edges by about 1 meV. The crystal's lattice planes lie up to 12.7 Å apart, so each k-point near a band edge was put on a line of 16 across the zone, at right angles to those planes. As a check, the sums were repeated with lines of half as many, and with a Fourier series that is smoother from one line to the next, each time with other random shifts. That changes the given tables of Seebeck coefficients and conductivities by 5% or less, with a coefficient's size taken as at least 86 μV/K and at most 500.", "The undoped values hang on the gap, and the coefficient above all on the assumption that electrons and holes have the same relaxation time. At 600 and 900 K the two sets disagree even in its sign, so the bands alone don't settle it. At 300 K they hold only for a perfect crystal, since a real one's defects can outnumber so few carriers.", "The remaining notes are on the crystal's structure and ground state.", "At its size, the gap in r²SCAN is typically 20 to 40% too narrow, by our tests, and can be under half the real one."]}, "run_times": {"this_property": ["r²SCAN+SOC single point with band energies, 3 runs (24 atoms, 42 k-points): from 50 s (bands at 25 k-points) to 2.7 min (bands at 174 k-points) on 16 vCPUs (AMD EPYC), summing to 5.8 min.", "r²SCAN+SOC single point with band energies, 11 runs (24 atoms, 42 k-points, bands at 178 k-points): 2.8 to 8.6 min each on 16 vCPUs (Intel Xeon), summing to 54 min.", "BoltzTraP2, band interpolation and Boltzmann transport, 3 runs (24 atoms, 14 bands): from 13 s (1,128 irreducible k-points) to 36 s (2,240 irreducible k-points) on 4 vCPUs (AMD EPYC), summing to 82 s.", "Together these used 16 vCPU-hours."]}}